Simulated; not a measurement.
{"conductor": "Al3Sc (L12)", "grain_boundary": "asymmetric 48.2° boundary (5 -7 1)/(-1 -1 1) (Σ15)", "series": ["Asymmetric high-angle grain boundaries in Al3Sc (L12)", "The asymmetric 48.2° boundary (5 -7 1)/(-1 -1 1) (Σ15) in cubic conductors"], "method_of_the_energies": "Plane-wave PAW DFT in our DFT code, at 0 K, without vibrations or spin–orbit coupling. The periodic cell has 268 atoms, and two boundaries about 16 Å apart, which an inversion makes alike. r²SCAN relaxed its atoms (to 0.015 eV/Å, on a coarser mesh, and without the program's test for saddles) and its third vector. The energies are single points on a mesh of 16 k-points in the whole zone, in a single layer along the normal, with a Gaussian smearing of 0.15 eV extrapolated to none, and with the search for lower electronic states on. Those in PBEsol and RPBE are on r²SCAN's structures, scaled evenly to each method's own bulk volume. The plane waves fade out smoothly around 450 eV in r²SCAN, 450 eV in PBEsol and 450 eV in RPBE. The boundary's energy is the excess over the perfect crystal, on the same k-points in the plane, so that much of their error cancels.", "method_of_the_resistance": "Landauer transmission at zero bias between two semi-infinite perfect crystals, from plane-wave PAW DFT in our DFT code, in r²SCAN, PBEsol and LAK (the meta-GGA of Lebeda, Aschebrock and Kümmel), all on one structure. The junction's potential comes from a slab of 384 atoms, with about 15 Å or more of each crystal, k-points that span 38 Å or more, a Gaussian smearing of 0.1 eV and no search for lower electronic states. Each crystal's potential comes from a bulk run of its own. The plane waves fade out smoothly around 330 eV in r²SCAN, 300 eV in PBEsol and 570 eV in LAK. The conductance per area, G, is averaged over the electrons' energies at 300 K, with the atoms at rest, and is summed over 42 inequivalent k-points in r²SCAN, on a fixed mesh of 10×8. With G₁ and G₂ the perfect crystals' ballistic conductances, the specific resistance is 1/G − (1/G₁ + 1/G₂)/2, a formula that takes the arriving electrons' directions to be randomised. 1 fΩ m² is 10⁻¹⁵ Ω m². The junction is one boundary of the periodic cell, cut midway to the next on each side, and not relaxed again. The program's second, refined self-consistent run was left out.", "structure_found_by": "Learned potentials only proposed the structures. 4 independent searches, and one more from their best, made 19,612 trials on the learned NEP89 and PET-MAD-XS, many with annealing, that varied the grains' slide and the boundary's number of atoms, and exchanged unlike atoms, at the crystal's own composition. The learned PET-MAD ranked the best, and another learned potential annealed the lowest again. r²SCAN relaxed 14 candidates, and this is the lowest that ended soundly, as the relaxation's mesh ranked them. No larger repeat was tried, and the search kept the boundary to a layer about 10 Å thick.", "tests": "These tests began from our usual meshes, which have a single layer of k-points along the normal. We tested one randomly drawn high-angle boundary in each of nine conductors, in r²SCAN. Grains about 1.7 times as thick changed the energy by at most 3%. Outside MoSi2, they changed the resistance by 4% in Cu and by under 2% in the rest. In six, 18 Å of each crystal in place of 11, and a finer sum over k-points, each changed the resistance by under 1%. MoSi2's changed by 7% with a longer slab and by 2% with a finer sum. Searches twice as long, from other seeds, changed the energy by at most 1.9% for eight boundaries in elemental metals and eight in compounds, but two of their resistances by 5 and 9%. For one boundary each in CoAl, RhAl, IrAl, NiSi and NiSi2, 22 Å of each crystal in place of 15 changed the resistance by at most 0.4%, though a crystal's potential had strayed by up to 0.5 eV. On 15 ordered grain boundaries in 11 conductors, 25 Å of each crystal in the slab changed the resistance by at most 0.5%. As a second code, SIESTA with TBtrans repeated 21 of our smaller general boundaries and faults in PBEsol, on the same structures and by the same formula. Of those, 9 had guests, and all were drawn at random. Our DFT code's whole resistance differed from SIESTA's by a median 0.9%, and by at most 19%.", "lab_check": "We found no usable measurement of the resistance of a boundary or fault in such a compound. On elemental metals' clean boundaries this method missed its lab check, as in earlier studies, since real polycrystals resisted up to several times as much. These energies haven't been compared with measurements.", "geometry": {"chosen": "At random, from the boundaries with unlike planes on the two sides that fit a small periodic cell, are turned by over 15° and lie over 10° from a symmetric one, leaving out those near Σ3 to Σ11. It stands for a general boundary, but isn't a draw from a real film's.", "lower grain": {"plane": "(5 -7 1)", "along_x": "[-1 -1 -2]"}, "upper grain": {"plane": "(-1 -1 1)", "along_x": "[-1 -1 -2]"}, "disorientation_deg": 48.2, "that_smallest_equivalent_rotation's_axis_from_the_boundary's_normal_deg": 39, "sigma": 15, "largest_strain_of_either_grain_in_the_plane_percent": 0.0, "r²SCAN_lattice_constants_A": [4.087, 4.087, 4.087]}, "energy_J_m2": {"r²SCAN": 1.09, "PBEsol": 1.08, "RPBE": 0.91}, "resistance": {"r²SCAN": {"specific_resistance_fOhm_m2": 1.98, "conductance_per_fOhm_m2": 0.2644, "perfect_crystal's_ballistic_conductance_per_fOhm_m2": {"lower grain": 0.567, "upper grain": 0.544}, "percent_of_channels_reflected": {"lower grain": 53.4, "upper grain": 51.4}, "percent_that_must_reflect_for_want_of_a_channel_at_the_same_wavevector_of_this_cell": {"lower grain": 9.0, "upper grain": 5.0}, "change_in_the_resistance_on_every_other_k_point_percent": 0.5}, "PBEsol": {"specific_resistance_fOhm_m2": 1.97, "conductance_per_fOhm_m2": 0.2658, "perfect_crystal's_ballistic_conductance_per_fOhm_m2": {"lower grain": 0.569, "upper grain": 0.546}, "percent_of_channels_reflected": {"lower grain": 53.3, "upper grain": 51.3}, "percent_that_must_reflect_for_want_of_a_channel_at_the_same_wavevector_of_this_cell": {"lower grain": 9.0, "upper grain": 5.0}, "change_in_the_resistance_on_every_other_k_point_percent": -0.3}, "LAK": {"specific_resistance_fOhm_m2": 1.99, "conductance_per_fOhm_m2": 0.2635, "perfect_crystal's_ballistic_conductance_per_fOhm_m2": {"lower grain": 0.566, "upper grain": 0.543}, "percent_of_channels_reflected": {"lower grain": 53.5, "upper grain": 51.5}, "percent_that_must_reflect_for_want_of_a_channel_at_the_same_wavevector_of_this_cell": {"lower grain": 9.0, "upper grain": 5.0}, "change_in_the_resistance_on_every_other_k_point_percent": 0.4}}, "its_range_across_methods_as_percent_of_their_mean": 1.1, "resistivity_that_one_such_boundary_across_a_line_every_10_nm_would_add_uOhm_cm": {"r²SCAN": 19.8, "PBEsol": 19.7, "LAK": 19.9}, "resistance_over_that_of_a_wall_that_scatters_every_electron_at_random": {"r²SCAN": 1.1, "PBEsol": 1.1, "LAK": 1.1}, "copper_by_the_same_methods": {"of": "the same boundary", "specific_resistance_fOhm_m2": {"r²SCAN": 0.229, "PBEsol": 0.229, "LAK": 0.236}, "this_one's_over_that": {"r²SCAN": 8.6, "PBEsol": 8.6, "LAK": 8.4}}, "another_form_of_this_boundary": {"about": "In r²SCAN, the highest form on which one of the searches ended, as the relaxation's mesh ranked them.", "energy_J_m2": 1.1, "specific_resistance_fOhm_m2": 2.06}, "the_boundary": {"about": "In r²SCAN, against the perfect crystal with as many atoms. An atom is disturbed if its dozen or so nearest neighbours lie, as a root mean square, over 0.29 Å from their places on either side, where one of the wrong element counts as missing.", "repeat's_area_A2": 144.6, "excess_volume_A3_per_A2": 0.37, "disturbed_atoms_per_nm2": 32.5, "thickness_of_their_layer_A": 7.8, "change_in_pairs_within_3.49_A_per_nm2": {"Al–Al": -7.6, "Al–Sc": -9.0, "Sc–Sc": 2.1}, "shortest_distances_A": {"Al–Al": {"here": 2.54, "in_the_bulk": 2.89}, "Al–Sc": {"here": 2.68, "in_the_bulk": 2.89}, "Sc–Sc": {"here": 3.16, "in_the_bulk": 4.09}}, "roomiest_hole's_distance_to_its_atoms_A": {"here": 2.41, "in_the_bulk": 2.04}}, "structure": {"repeat_in_the_plane_A": [[10.0101, 0.0, 0.0], [5.0051, 14.4483, 0.0]], "lower_crystal": {"fills_the_heights_below_A": -0.236, "vectors_A": [[-10.0101, 0.0, 0.0], [5.005, -14.4483, 0.0], [-3.3367, -2.3117, 0.4719]], "atoms_A": [["Sc", 7.508, 0.289, 1.416], ["Al", 5.005, 0.0, 0.0], ["Al", 5.005, 0.578, 2.831], ["Al", 5.839, 2.601, 0.944]]}, "atoms_between_A": [["Al", 5.005, 0.0, 0.0], ["Al", 0.0, 0.0, 0.0], ["Al", 2.503, 7.224, 0.0], ["Sc", 7.508, 7.224, 0.0], ["Al", 11.694, 12.144, 0.447], ["Al", 6.677, 12.142, 0.459], ["Sc", 4.157, 4.911, 0.482], ["Al", 9.165, 4.91, 0.507], ["Al", 13.365, 9.817, 0.895], ["Al", 8.347, 9.826, 0.911], ["Al", 5.83, 2.602, 0.962], ["Sc", 10.83, 2.593, 0.976], ["Al", 5.005, 7.508, 1.415], ["Al", 10.009, 7.496, 1.416], ["Sc", 7.517, 0.308, 1.42], ["Al", 2.503, 0.291, 1.427], ["Sc", 9.179, 12.429, 1.866], ["Al", 14.202, 12.445, 1.884], ["Al", 6.663, 5.207, 1.906], ["Al", 11.665, 5.189, 1.934], ["Sc", 5.863, 10.107, 2.317], ["Al", 10.847, 10.112, 2.361], ["Al", 3.316, 2.895, 2.388], ["Al", 8.343, 2.896, 2.397], ["Sc", 12.506, 7.785, 2.814], ["Al", 7.506, 7.793, 2.818], ["Al", 5.01, 0.582, 2.846], ["Al", 10.019, 0.581, 2.878], ["Al", 11.703, 12.714, 3.251], ["Al", 6.682, 12.729, 3.308], ["Al", 4.137, 5.484, 3.318], ["Sc", 9.155, 5.481, 3.365], ["Al", 13.35, 10.424, 3.618], ["Al", 8.379, 10.399, 3.755], ["Sc", 5.819, 3.192, 3.78], ["Al", 10.84, 3.194, 3.871], ["Al", 4.974, 8.109, 4.253], ["Al", 10.011, 8.078, 4.261], ["Sc", 2.511, 0.889, 4.279], ["Al", 7.546, 0.911, 4.28], ["Al", 9.18, 13.029, 4.707], ["Al", 6.649, 5.778, 4.731], ["Al", 11.638, 5.762, 4.808], ["Sc", 14.23, 13.035, 4.821], ["Al", 5.906, 10.7, 5.09], ["Sc", 10.883, 10.695, 5.225], ["Al", 3.286, 3.467, 5.273], ["Al", 8.334, 3.433, 5.303], ["Sc", 7.445, 8.355, 5.619], ["Al", 12.504, 8.284, 5.642], ["Al", 5.01, 1.184, 5.683], ["Al", 10.056, 1.217, 5.736], ["Al", 11.583, 13.409, 5.851], ["Sc", 4.18, 6.068, 6.125], ["Al", 13.558, 10.718, 6.191], ["Al", 9.112, 6.048, 6.228], ["Al", 6.807, 13.319, 6.228], ["Al", 8.265, 11.073, 6.473], ["Al", 5.817, 3.815, 6.603], ["Sc", 10.776, 3.813, 6.908], ["Al", 10.021, 8.522, 6.966], ["Sc", 7.583, 1.261, 7.217], ["Al", 4.959, 8.524, 7.346], ["Al", 2.455, 1.36, 7.36], ["Sc", 9.452, 13.575, 7.691], ["Al", 11.742, 6.534, 7.715], ["Al", 6.606, 6.352, 7.756], ["Al", 4.869, 14.018, 7.883], ["Sc", 5.645, 11.206, 7.929], ["Al", 12.633, 12.41, 7.974], ["Al", 3.362, 4.026, 7.991], ["Al", 8.023, 4.024, 8.036], ["Al", 12.421, 9.452, 8.071], ["Al", 10.225, 10.898, 8.182], ["Al", 5.0, 1.963, 8.239], ["Al", 7.784, 9.188, 8.253], ["Sc", 9.213, 6.565, 9.141], ["Al", 4.305, 6.535, 9.638], ["Al", 1.844, 2.256, 10.016], ["Al", 4.346, 9.506, 10.136], ["Sc", 6.848, 13.804, 10.147], ["Al", 9.337, 0.857, 10.15], ["Al", 11.88, 13.86, 10.163], ["Al", 9.464, 3.626, 10.181], ["Al", 11.755, 7.951, 10.221], ["Sc", 1.902, 5.1, 10.24], ["Al", 6.779, 5.16, 10.256], ["Al", 4.381, 12.376, 10.257], ["Al", 9.325, 12.326, 10.334], ["Sc", 6.855, 2.257, 10.338], ["Al", 4.418, 3.712, 10.343], ["Al", 9.391, 9.358, 10.352], ["Al", 4.357, 0.675, 10.369], ["Al", 6.931, 10.904, 10.384], ["Sc", 6.703, 8.007, 10.399], ["Sc", 11.884, 10.938, 10.418], ["Sc", 3.553, 7.992, 12.526], ["Al", 11.028, 6.561, 12.55], ["Al", 1.006, 0.792, 12.56], ["Sc", 8.535, 5.123, 12.58], ["Al", 11.031, 3.686, 12.588], ["Al", 8.536, 2.242, 12.606], ["Al", 8.537, 7.983, 12.615], ["Sc", 13.527, 13.796, 12.615], ["Al", 3.517, 5.117, 12.621], ["Sc", 3.495, 2.231, 12.623], ["Al", 6.02, 0.785, 12.643], ["Al", 6.036, 12.372, 12.645], ["Al", 8.487, 13.788, 12.658], ["Al", 6.015, 9.481, 12.663], ["Al", 6.029, 6.544, 12.665], ["Al", 13.555, 10.9, 12.667], ["Al", 11.021, 12.38, 12.668], ["Al", 6.036, 3.664, 12.668], ["Al", 11.062, 9.45, 12.675], ["Sc", 8.551, 10.891, 12.704], ["Al", 2.685, 6.566, 14.949], ["Sc", 10.202, 2.233, 14.955], ["Al", 10.198, 5.116, 14.962], ["Sc", 10.196, 7.997, 14.966], ["Al", 2.684, 3.684, 14.974], ["Al", 7.7, 6.548, 14.983], ["Al", 5.176, 8.009, 14.983], ["Al", 2.685, 0.79, 14.99], ["Al", 12.709, 9.453, 14.99], ["Al", 5.197, 13.801, 14.992], ["Sc", 5.19, 5.116, 14.996], ["Al", 7.7, 3.673, 14.998], ["Al", 7.699, 9.446, 15.004], ["Al", 5.197, 2.23, 15.009], ["Sc", 5.206, 10.909, 15.013], ["Al", 7.701, 0.789, 15.014], ["Al", 12.709, 12.355, 15.014], ["Sc", 10.198, 13.795, 15.014], ["Al", 7.7, 12.349, 15.023], ["Al", 10.215, 10.901, 15.032]], "upper_crystal": {"fills_the_heights_above_A": 16.176, "vectors_A": [[0.0, 5.7793, 0.0], [-5.0051, -2.8897, 0.0], [1.6684, 2.8897, 2.3594]], "atoms_A": [["Sc", 3.529, 8.013, 19.715], ["Al", 1.026, 6.568, 19.715], ["Al", 1.026, 9.457, 19.715], ["Al", 1.86, 8.013, 17.356]]}}, "run_times": ["r²SCAN relaxation of the bulk, in our DFT code (4 atoms): 6 s on 16 vCPUs (AMD EPYC).", "search for the boundary's low forms, on the learned potentials NEP89, PET-MAD-XS and PET-MAD, 5 runs: 6,236 to 6,277 s each on 32 vCPUs (AMD EPYC).", "anneals by molecular dynamics, and relaxations with a learned potential, and not DFT, 3 runs (256 to 276 atoms): 242 to 369 s each on one shared H100.", "r²SCAN relaxation of a form of the boundary, in our DFT code, 14 runs (256 to 276 atoms): 12 to 20 s each on one H100.", "r²SCAN single points of the grains' perfect crystals, in our DFT code (4 atoms): 8 s on one H100.", "r²SCAN single point of the bicrystal, in our DFT code, 2 runs (268 atoms): 41 to 46 s each on one H100.", "r²SCAN single points of the grains' perfect crystals, in our DFT code (4 atoms): 65 s on 16 vCPUs (Intel Xeon).", "PBEsol relaxation of the bulk, in our DFT code (4 atoms): 6 s on 16 vCPUs (AMD EPYC).", "PBEsol single point of the bicrystal, in our DFT code (268 atoms): 710 s on 32 vCPUs (Intel Xeon).", "PBEsol single points of the grains' perfect crystals, in our DFT code (4 atoms): 42 s on 16 vCPUs (Intel Xeon 6975P-C).", "RPBE relaxation of the bulk, in our DFT code (4 atoms): 6 s on 16 vCPUs (AMD EPYC).", "RPBE single point of the bicrystal, in our DFT code (268 atoms): 590 s on 32 vCPUs (AMD EPYC 9755).", "RPBE single points of the grains' perfect crystals, in our DFT code (4 atoms): 47 s on 16 vCPUs (Intel Xeon).", "r²SCAN transmission in our DFT code, 2 runs (384 atoms): 131 to 138 s each on one H100.", "PBEsol transmission in our DFT code (384 atoms): 122 s on one H100.", "LAK transmission in our DFT code (384 atoms): 575 s on one H100."]}